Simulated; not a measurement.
{"formula": "Ca2Pd3AuAs4", "space_group": "P-4m2", "property": "plasma frequency and Fermi velocity", "method": {"name": "r²SCAN", "program": "The DFT code and BoltzTraP2 26.3.1", "known_error": "In our tests on 28 metals, its plasma frequencies missed the measured ones by 13% in the median and were mostly too high, most of all in the magnets Fe and FeSn, at 1.7 and 2.6 times the measured."}, "notes": ["BoltzTraP2 interpolated the bands from 660 irreducible k-points. The sums over the Fermi surface are at 300 K, without spin–orbit coupling. The plasma frequency is Drude's, unscreened. All electrons are taken to have one mean free path λ, which isn't calculated. Correlations that make electrons heavier are left out."], "structure": {"cell": {"a": 4.369, "c": 10.258}, "sites": [["Ca", "2g", 0, 0.5, 0.2504], ["Pd", "1a", 0, 0, 0], ["Pd", "2g", 0, 0.5, 0.6217], ["Au", "1b", 0.5, 0.5, 0], ["As", "1c", 0.5, 0.5, 0.5], ["As", "1d", 0, 0, 0.5], ["As", "2g", 0, 0.5, 0.8585]], "relaxed_in": "r²SCAN", "starting_structure": "a calculated one from the Alexandria database"}, "values": {"plasma_frequency_eV": 3.89, "rms_fermi_velocity_1e5_m_per_s": 6.41, "resistivity_times_mean_free_path_1e-16_ohm_m2": 21.6, "lowest_plasma_frequency_eV": 2.89, "highest_plasma_frequency_eV": 4.31, "resistivity_times_mean_free_path_along_best_axis_1e-16_ohm_m2": 17.6, "resistivity_times_mean_free_path_along_worst_axis_1e-16_ohm_m2": 39.8}, "ground_state": {"method": "r²SCAN", "program": "dft", "energy_above_hull_meV_per_atom": 77, "magnetic_order": "none"}, "notes_on_the_results": {"notes": ["The plasma frequency is 4.31 eV in the ab plane and 2.89 along c, with a root mean square of 3.89. On their own k-mesh, these sums have 0.28 states per eV and atom at the Fermi level.", "The resistivity times λ is 17.6 × 10⁻¹⁶ Ω m² in the ab plane and 39.8 along c, with a harmonic mean of 21.6."]}, "run_times": {"this_property": ["r²SCAN single point with band energies (10 atoms, 256 k-points, bands at 50 k-points): 29 s on 4 vCPUs (AMD EPYC).", "r²SCAN single point with band energies, 6 runs (10 atoms, 256 k-points): from 17 s (bands at 115 k-points) to 36 s (bands at 320 k-points) on 16 vCPUs, summing to 2.9 min.", "BoltzTraP2, band interpolation and Boltzmann transport, 4 runs (10 atoms, 5 bands): from 6 s (50 irreducible k-points) to 9 s (660 irreducible k-points) on 4 vCPUs (AMD EPYC), summing to 29 s.", "Together these used 50 vCPU-minutes."]}}